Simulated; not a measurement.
{"formula": "BaWS4", "space_group": "I4_1/a", "property": "spin–orbit splittings at the band edges", "method": {"name": "r²SCAN with spin–orbit coupling", "program": "dft", "known_error": "In our tests on 11 semiconductors with no atom heavier than tellurium, r²SCAN's split-off energies were typically 5% under the measured ones (in Carrier and Wei, arXiv:cond-mat/0403409), while its gaps are usually too narrow, and its spin splittings have had only one test against measurement (Sakano et al., arXiv:1205.3005)."}, "notes": ["The bands, and so the gap, were made self-consistent with spin–orbit coupling, with no atom moved.", "The crystal has an inversion, which with time reversal keeps every level twofold, so no band's spins are split.", "Coordinates of k are in the reciprocal axes of the conventional cell.", "The remaining notes are on the crystal's structure and ground state.", "The gap in r²SCAN+rVV10 is typically 20 to 30% too narrow, by our tests."], "structure": {"origin_choice": 2, "cell": {"a": 6.47, "c": 16.149}, "sites": [["Ba", "4a", 0, 0.25, 0.125], ["W", "4b", 0, 0.25, 0.625], ["S", "16f", 0.1123, 0.0042, 0.2975]], "relaxed_in": "r²SCAN+rVV10", "starting_structure": "a calculated one from the Open Quantum Materials Database"}, "values": {"r²SCAN_gap_without_the_coupling_eV": 1.74, "r²SCAN_gap_with_the_coupling_eV": 1.74, "valence_top_at": "near k = (0.1, 0.19, 0.01)", "conduction_bottom_at": "Γ", "valence_spin_splitting_meV": 0, "valence_spin_splitting_coefficient_α_eV_Å": 0, "conduction_spin_splitting_meV": 0, "conduction_spin_splitting_coefficient_α_eV_Å": 0}, "ground_state": {"method": "r²SCAN+rVV10", "program": "dft", "energy_above_hull_meV_per_atom": 102, "magnetic_order": "none"}, "notes_on_the_results": {"notes": ["Without the coupling, neither edge is a threefold level that lies clear of the other bands, so no split-off energy is given."]}, "run_times": {"this_property": ["r²SCAN single point, 2 runs (12 atoms): 9 s (32 k-points) and 18 s (128 k-points) on 4 vCPUs (Intel Xeon).", "r²SCAN single point with band energies, 3 runs (12 atoms, 32 k-points): from 12 s (bands at 13 k-points) to 17 s (bands at 15 k-points) on 4 vCPUs, summing to 42 s.", "r²SCAN+SOC single point with band energies (12 atoms, 32 k-points, with a search for the band edges over many further k-points): 10 s on 16 vCPUs (AMD EPYC).", "Together these used 7.3 vCPU-minutes."]}}